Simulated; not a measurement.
{"formula": "La6CTe5", "space_group": "C2/m", "property": "electric field gradients and quadrupole couplings", "method": {"name": "r²SCAN+rVV10", "program": "dft", "known_error": "In our tests on 74 crystals, 83 quadrupole couplings of various elements lay typically 10% from the measured ones, and within 25% four times in five, though small ones can be far off."}, "notes": ["The gradients are for atoms at rest. Vzz is the tensor's principal value of largest size. A coupling is the size of eQVzz/h, for the isotope's tabulated quadrupole moment Q (Stone, IAEA, INDC(NDS)-0833, 2021). A site's number counts its element's sites in the structure's order.", "Spin–orbit coupling is left out, which can move the gradients at and beside Te. In our tests it moved some heavy elements' by next to nothing, and Bi's in Bi₂Se₃ by over half."], "caution": "Some of these results are doubtful; see the notes after them.", "structure": {"cell": {"a": 7.79, "b": 13.398, "c": 7.705, "beta": 109.47}, "sites": [["La", "4i", 0.213, 0, 0.7701], ["La", "8j", 0.2163, 0.1452, 0.2173], ["C", "2a", 0, 0, 0], ["Te", "2d", 0, 0.5, 0.5], ["Te", "4g", 0, 0.336, 0], ["Te", "4h", 0, 0.1805, 0.5]], "relaxed_in": "r²SCAN+rVV10", "starting_structure": "a calculated one from the Alexandria database"}, "values": {"sites": {"La1": {"Vzz_1e21_V_per_m2": -2.72, "asymmetry": 0.47, "Vzz_axis": "towards a neighbouring C", "isotope": "139La", "quadrupole_coupling_size_MHz": 13.6, "highest_NQR_line_MHz": 2.84}, "La2": {"Vzz_1e21_V_per_m2": -3.88, "asymmetry": 0.35, "Vzz_axis": "towards a neighbouring C", "isotope": "139La", "quadrupole_coupling_size_MHz": 19.3, "highest_NQR_line_MHz": 4.1}, "C": {"Vzz_1e21_V_per_m2": 0.32, "asymmetry": 0.09}, "Te1": {"Vzz_1e21_V_per_m2": 9.29, "asymmetry": 0.67}, "Te2": {"Vzz_1e21_V_per_m2": -2.69, "asymmetry": 0.1}, "Te3": {"Vzz_1e21_V_per_m2": -4.81, "asymmetry": 0.24}}}, "ground_state": {"method": "r²SCAN+rVV10", "program": "dft", "energy_above_hull_meV_per_atom": 29, "magnetic_order": "none"}, "notes_on_the_results": {"notes": ["At C, Te1, Te2 and Te3, a coarser mesh of k-points may change the gradient by up to a quarter, or by 0.04 × 10²¹ V/m² where it is small."]}, "run_times": {"this_property": ["r²SCAN+rVV10 single point with electric field gradients, 2 runs (12 atoms): 23 s (294 k-points) and 36 s (525 k-points) on 16 vCPUs (AMD EPYC)."]}}